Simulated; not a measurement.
{"formula": "SnMoO4", "space_group": "I4_1md", "property": "electric field gradients and quadrupole couplings", "method": {"name": "r²SCAN", "program": "dft", "known_error": "In our tests on 74 crystals, none a known magnet or with a U, 83 quadrupole couplings lay typically 10% from the measured ones, but small ones can be far off, and in four salts with nearly degenerate d orbitals Fe's Mössbauer splittings were mostly 1.6 to 3 times too large."}, "notes": ["The gradients are for atoms at rest. Vzz is the tensor's principal value of largest size. A coupling is the size of eQVzz/h, for the isotope's tabulated quadrupole moment Q (Stone, IAEA, INDC(NDS)-0833, 2021). A site's number counts its element's sites in the structure's order.", "Spin–orbit coupling is left out, which can move the gradients at and beside Sn. In our tests it moved some heavy elements' by next to nothing, and Bi's in Bi₂Se₃ by over half.", "The gradients are those of the magnetic state, whose order, uneven filling of the orbitals or slight distortion can give a site a gradient or an asymmetry that the structure's symmetry forbids. Where it makes a site's atoms differ, the largest is given. An NQR line leaves out the hyperfine field of that order, which would split it.", "The remaining notes are on the crystal's structure and ground state.", "Without a U, r²SCAN can turn an insulating oxide or halide with moments into a metal.", "r²SCAN can give a metal moments that are too large, or that the real one lacks, and can choose the wrong order."], "caution": "Some of these results are doubtful; see the notes after them.", "structure": {"cell": {"a": 6.639, "c": 6.411}, "sites": [["Sn", "4a", 0, 0, 0], ["Mo", "4a", 0, 0, 0.5002], ["O", "8b", 0, 0.1931, 0.2509], ["O", "8b", 0, 0.1977, 0.7454]], "relaxed_in": "r²SCAN", "starting_structure": "a calculated one, made by putting other elements into a structure from the Materials Project or the Crystallography Open Database and relaxing it with the learned potential PET-OMat"}, "values": {"sites": {"Sn": {"Vzz_1e21_V_per_m2": 7.54, "asymmetry": 0.19}, "Mo": {"Vzz_1e21_V_per_m2": -9.19, "asymmetry": 0.53, "isotope": "95Mo", "quadrupole_coupling_size_MHz": 4.89, "highest_NQR_line_MHz": 1.4}, "O1": {"Vzz_1e21_V_per_m2": -7.96, "asymmetry": 0.37, "Vzz_axis": "at right angles to c", "isotope": "17O", "quadrupole_coupling_size_MHz": 4.93, "highest_NQR_line_MHz": 1.44}, "O2": {"Vzz_1e21_V_per_m2": -3.96, "asymmetry": 0.54, "Vzz_axis": "at right angles to c", "isotope": "17O", "quadrupole_coupling_size_MHz": 2.45, "highest_NQR_line_MHz": 0.7}}}, "ground_state": {"method": "r²SCAN", "program": "dft", "energy_above_hull_meV_per_atom": 72, "magnetic_order": "ferromagnetic"}, "notes_on_the_results": {"notes": ["By Löwdin's projections, O1's p orbital along the axis of Vzz holds 1.82 electrons, and the two across it 1.62 each on average; O2's p orbital along the axis of Vzz holds 1.72 electrons, and the two across it 1.63 each on average. These counts move charge from anions to cations, so they compare only between sites with like neighbours, and to about 0.03 electron. In our tests such counts followed large changes of a gradient, but not always those of about 10%.", "At Sn and Mo, a coarser mesh of k-points may change the gradient by up to a quarter, or by 0.04 × 10²¹ V/m² where it is small."]}, "run_times": {"this_property": ["r²SCAN single point with electric field gradients, 2 runs (12 atoms, spin-polarised): 22 s (9×9×9 k-mesh) and 29 s (11×11×11 k-mesh) on 16 vCPUs (AMD EPYC).", "r²SCAN single point (12 atoms, 768 k-points, spin-polarised): 28 s on 16 vCPUs (AMD EPYC).", "Together these used 21 vCPU-minutes."]}}